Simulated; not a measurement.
{"formula": "TlBa3IrO6", "space_group": "R-3c", "property": "refractive index and optical absorption", "method": {"name": "r²SCAN by independent particles, moved to HSE06's gap, without excitons, local fields, phonons or spin–orbit coupling", "program": "dft", "known_error": "In our tests on 54 crystals with direct gaps over 1.2 eV, it missed the refractive index measured below the gap by 3% on average, while Abbe numbers were about a quarter too high, and absorption near the edge was often only half the measured."}, "notes": ["If p, d or f levels of Tl and Ir form a band edge, spin–orbit coupling mixes them, which can brighten a weak or forbidden transition, though not one that parity forbids.", "The onsets share the error of HSE06's gap. We have no test on such crystals, and in our tests on nine compounds of Pd, Pt or Ir without moments, none an oxide, fluoride or chloride, HSE06 missed the measured gap by 0.3 eV on average, either way."], "caution": "Some of these results are doubtful; see the notes after them.", "values": {"refractive_index_at_long_wavelengths": 2.6, "electronic_permittivity": 7.01, "refractive_index_at_589_nm": 2.11, "refractive_index_at_589_nm_by_polarisation": {"across c": 2.17, "along c": 2.0}, "birefringence_at_long_wavelengths": 1.04, "birefringence_at_589_nm": 0.175, "abbe_number": null, "onset_of_direct_absorption_at_1_per_μm_eV": 1.48, "onset_above_band_gap_eV": 0.19, "onset_of_direct_absorption_at_10_per_μm_eV": 1.6, "direct_absorption_at_589_nm_per_μm": 26, "efficiency_of_an_ideal_solar_cell_0.5_μm_thick_by_direct_absorption_percent": 27.4}, "structure": {"cell": {"a": 10.06, "c": 12.36}, "sites": [["Tl", "6a", 0, 0, 0.25], ["Ba", "18e", 0.3624, 0, 0.25], ["Ir", "6b", 0, 0, 0], ["O", "36f", 0.0148, 0.1649, 0.3937]], "relaxed_in": "r²SCAN", "starting_structure": "a guess, made by putting other elements into another crystal's structure, and relaxing or resizing it with learned potentials"}, "ground_state": {"method": "r²SCAN", "program": "dft", "energy_above_hull_meV_per_atom": 0, "magnetic_order": "none"}, "notes_on_the_results": {"notes": ["Every transition is moved up by 0.62 eV, which makes the least direct gap 1.31 eV, as in HSE06. That is also its band gap, to within 0.02 eV.", "The transition across r²SCAN's least direct gap, at Γ, is forbidden or nearly so: its Kane energy 2|p|²/m is under 0.01 eV. The first transition at that point whose mean Kane energy is 1 eV or more lies 0.25 eV higher.", "The polarisations' onsets lie close together: their spread, from where one reaches 1 per μm to where all do, is 0.03 eV.", "Up to 8 eV, the mean ε₂, smoothed by 0.1 eV, has peaks of 11 at 1.9 eV, 3.8 at 4.0 eV and 7.8 at 7.7 eV.", "Light of 589 nm lies above the direct gap, so the index there is the real part of a complex one, which we haven't tested and which can change fast with the wavelength. The mean index doesn't rise from 656 nm to 486, where it is 3.20 and 1.90, so it has no Abbe number.", "The mean indices, the absorption, its onsets and the efficiency are from n and k averaged over the three principal polarisations, whose permittivities are the eigenvalues of the complex tensor. The electronic permittivity is the mean of those eigenvalues in the static limit, and so needn't be the mean index squared. At 589 nm the three polarisations have indices of 2.00, 2.17 and 2.17, and coefficients 4πk/λ of 73, 2.6 and 2.6 per μm. Where the polarisations differ much, a real film or powder can be far from their mean, depending on its grains' size and orientation. Strong transitions at lower photon energies push at least one polarisation's ε₁ near or below zero there. Local fields and those transitions' lifetimes would move and weaken that resonance, so the values at this wavelength are only rough.", "Sunlight (AM1.5G) offers 35.9 mA/cm² above the band gap of 1.30 eV, of which a film 500 nm thick on a mirror, with no reflection at its front, absorbs 29.9. With only the radiative loss of a perfect absorber with that gap, a film's efficiency would be 27.4%.", "Spin–orbit coupling, which is left out, narrows the least direct gap by 0.09 eV, and may move the onsets by as much.", "The remaining notes are on the crystal's structure and ground state.", "In our tests on compounds of Rh, Ir, Pd, Pt or Au with oxygen or a halogen, so narrow a gap in r²SCAN was typically 45 to 65% narrower than HSE06's, which may itself be too wide."]}, "run_times": {"this_property": ["HSE06 single point with band energies (22 atoms, 54 k-points, bands at 2 k-points): 67 s on 16 vCPUs (Intel Xeon).", "r²SCAN single point with independent-particle optics (22 atoms, 108 k-points, 210 bands, k·p interpolation between the k-points): 74 s on 4 vCPUs (AMD EPYC).", "r²SCAN single point with independent-particle optics (22 atoms, 108 k-points, 1 k-point for the optics, 70 empty bands): 23 s on 4 vCPUs (AMD EPYC).", "Together these used 24 vCPU-minutes."]}}